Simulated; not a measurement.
{"series": "Core levels of the products of the adsorption of the compounds M(NEtMe)4 on α-cristobalite SiO₂(101) with 4.9 single silanols per nm²", "what_changes": "the central atom M", "about": "These values are gathered from the members' own records, and the series may have further members that aren't given here. A pair of members is compared in the methods that have both. The methods disagree on it if two put it in opposite orders, each by more than any stated margin, and it's otherwise too close to tell if one is within that margin. Signs are counted likewise. A percentage is null where the mean size is within the margin. Agreement between methods doesn't show that they're right.", "quantities": [{"quantity": "shift of the named atom's line from the free molecule's, in eV", "methods_and_checks": ["Plane-wave PAW DFT in VASP 6.6.1, as the difference of total energies with and without a core hole, corrected on a surface for the hole's periodic images. Each functional takes the same structure, which r²SCAN+rVV10 in our DFT code relaxed, mostly from a learned potential's proposal. Each element's binding energies are tied to one measured line, so the functionals' agreement on their size shows little, and it's their changes between members that test them. The runs have a frozen core, and on our test molecules r²SCAN's 2p shifts of Al, Si, P and S were on average 6 to 7% larger than all-electron PySCF's, by up to 0.6 eV, and some metals' were off by as large a share or more. A small shift whose initial- and final-state parts nearly cancel can be off by a larger one. A member with unlike atoms of an element gives the sort that its note names. Unless the quantity names an element, that atom can be of another element from one member to the next, as the one that binds comes first. Outside metals each face has its own zero, its vacuum level, so a change of binding energy between faces includes that of their potentials, and spectra wouldn't show it as it stands. Members can differ in their site and coverage, and their own records have the known errors."], "members": [{"member": "Ti(NEtMe)4", "note": "2p3/2 of Ti in C12H33N4Ti, bonded to 4 N, and to O of the surface; counted from free Ti(NEtMe)4's Ti bonded to 4 N; its sort is unchecked against measurements", "r²SCAN": 0.97, "HSE06": 1.03, "PBEsol": 0.89}, {"member": "Zr(NEtMe)4", "note": "3d5/2 of Zr in C12H34N4Zr, bonded to 4 N, and to O of the surface; counted from free Zr(NEtMe)4's Zr bonded to 4 N; its sort is unchecked against measurements", "r²SCAN": 1.75, "HSE06": 1.77, "PBEsol": 1.68}, {"member": "Hf(NEtMe)4", "note": "4f7/2 of Hf in C12H34HfN4, bonded to 4 N, and to O of the surface; counted from free Hf(NEtMe)4's Hf bonded to 4 N; its sort is unchecked against measurements", "r²SCAN": 1.76, "HSE06": 1.79, "PBEsol": 1.69}], "agreement": {"margin": 0.1, "all methods": {"on_each_member's_sign": {"agree": 3, "disagree": 0}, "on_each_pair's_order": {"agree": 2, "disagree": 0, "too_close_to_tell": 1}}, "HSE06 against r²SCAN": {"on_each_member's_sign": {"agree": 3, "disagree": 0}, "on_each_pair's_order": {"agree": 2, "disagree": 0, "too_close_to_tell": 1}, "mean_difference": 0.0367, "mean_absolute_difference_as_percent_of_the_mean_size": 2.5, "mean_absolute_difference_in_changes_between_members_as_percent_of_their_mean_size": 5.1}, "PBEsol against r²SCAN": {"on_each_member's_sign": {"agree": 3, "disagree": 0}, "on_each_pair's_order": {"agree": 2, "disagree": 0, "too_close_to_tell": 1}, "mean_difference": -0.0733, "mean_absolute_difference_as_percent_of_the_mean_size": 4.9, "mean_absolute_difference_in_changes_between_members_as_percent_of_their_mean_size": 1.3}}}, {"quantity": "N 1s binding energy from the clean face's vacuum level, in eV", "methods_and_checks": ["Plane-wave PAW DFT in VASP 6.6.1, as the difference of total energies with and without a core hole, corrected on a surface for the hole's periodic images. Each functional takes the same structure, which r²SCAN+rVV10 in our DFT code relaxed, mostly from a learned potential's proposal. Each element's binding energies are tied to one measured line, so the functionals' agreement on their size shows little, and it's their changes between members that test them. The runs have a frozen core, and on our test molecules r²SCAN's 2p shifts of Al, Si, P and S were on average 6 to 7% larger than all-electron PySCF's, by up to 0.6 eV, and some metals' were off by as large a share or more. A small shift whose initial- and final-state parts nearly cancel can be off by a larger one. A member with unlike atoms of an element gives the sort that its note names. Unless the quantity names an element, that atom can be of another element from one member to the next, as the one that binds comes first. Outside metals each face has its own zero, its vacuum level, so a change of binding energy between faces includes that of their potentials, and spectra wouldn't show it as it stands. Members can differ in their site and coverage, and their own records have the known errors."], "members": [{"member": "Ti(NEtMe)4", "note": "1s of N in C12H33N4Ti, bonded to H, 2 C and Ti; its sort is unchecked against measurements", "r²SCAN": 405.14, "HSE06": 405.25, "PBEsol": 405.16}, {"member": "Zr(NEtMe)4", "note": "1s of N in C12H34N4Zr, bonded to H, 2 C and Zr; the mean of 1 at 404.90 and 1 at 405.67 in r²SCAN; its sort is unchecked against measurements", "r²SCAN": 405.28, "HSE06": 405.41, "PBEsol": 405.31}, {"member": "Hf(NEtMe)4", "note": "1s of N in C12H34HfN4, bonded to H, 2 C and Hf; the mean of 1 at 405.06 and 1 at 405.72 in r²SCAN; its sort is unchecked against measurements", "r²SCAN": 405.39, "HSE06": 405.5, "PBEsol": 405.42}], "agreement": {"margin": 0.1, "all methods": {"on_each_member's_sign": {"agree": 3, "disagree": 0}, "on_each_pair's_order": {"agree": 2, "disagree": 0, "too_close_to_tell": 1}}, "HSE06 against r²SCAN": {"on_each_member's_sign": {"agree": 3, "disagree": 0}, "on_each_pair's_order": {"agree": 2, "disagree": 0, "too_close_to_tell": 1}, "mean_difference": 0.117, "mean_absolute_difference_as_percent_of_the_mean_size": 0.0, "mean_absolute_difference_in_changes_between_members_as_percent_of_their_mean_size": 8.0}, "PBEsol against r²SCAN": {"on_each_member's_sign": {"agree": 3, "disagree": 0}, "on_each_pair's_order": {"agree": 3, "disagree": 0}, "mean_difference": 0.0267, "mean_absolute_difference_as_percent_of_the_mean_size": 0.0, "mean_absolute_difference_in_changes_between_members_as_percent_of_their_mean_size": 4.0}}}, {"quantity": "C 1s binding energy from the clean face's vacuum level, in eV", "methods_and_checks": ["Plane-wave PAW DFT in VASP 6.6.1, as the difference of total energies with and without a core hole, corrected on a surface for the hole's periodic images. Each functional takes the same structure, which r²SCAN+rVV10 in our DFT code relaxed, mostly from a learned potential's proposal. Each element's binding energies are tied to one measured line, so the functionals' agreement on their size shows little, and it's their changes between members that test them. The runs have a frozen core, and on our test molecules r²SCAN's 2p shifts of Al, Si, P and S were on average 6 to 7% larger than all-electron PySCF's, by up to 0.6 eV, and some metals' were off by as large a share or more. A small shift whose initial- and final-state parts nearly cancel can be off by a larger one. A member with unlike atoms of an element gives the sort that its note names. Unless the quantity names an element, that atom can be of another element from one member to the next, as the one that binds comes first. Outside metals each face has its own zero, its vacuum level, so a change of binding energy between faces includes that of their potentials, and spectra wouldn't show it as it stands. Members can differ in their site and coverage, and their own records have the known errors."], "members": [{"member": "Ti(NEtMe)4", "note": "1s of C in C12H33N4Ti, bonded to 3 H and N; its sort is unchecked against measurements", "r²SCAN": 290.74, "HSE06": 290.77, "PBEsol": 290.71}, {"member": "Zr(NEtMe)4", "note": "1s of C in C12H34N4Zr, bonded to 3 H and N; the mean of 3 at 291.07 and 1 at 291.98 in r²SCAN; its sort is unchecked against measurements", "r²SCAN": 291.3, "HSE06": 291.33, "PBEsol": 291.23}, {"member": "Hf(NEtMe)4", "note": "1s of C in C12H34HfN4, bonded to 3 H and N; the mean of 3 at 291.43 and 1 at 292.11 in r²SCAN; its sort is unchecked against measurements", "r²SCAN": 291.6, "HSE06": 291.65, "PBEsol": 291.51}], "agreement": {"margin": 0.1, "all methods": {"on_each_member's_sign": {"agree": 3, "disagree": 0}, "on_each_pair's_order": {"agree": 3, "disagree": 0}}, "HSE06 against r²SCAN": {"on_each_member's_sign": {"agree": 3, "disagree": 0}, "on_each_pair's_order": {"agree": 3, "disagree": 0}, "mean_difference": 0.0367, "mean_absolute_difference_as_percent_of_the_mean_size": 0.0, "mean_absolute_difference_in_changes_between_members_as_percent_of_their_mean_size": 2.3}, "PBEsol against r²SCAN": {"on_each_member's_sign": {"agree": 3, "disagree": 0}, "on_each_pair's_order": {"agree": 3, "disagree": 0}, "mean_difference": -0.0633, "mean_absolute_difference_as_percent_of_the_mean_size": 0.0, "mean_absolute_difference_in_changes_between_members_as_percent_of_their_mean_size": 7.0}}}, {"quantity": "shift from the substrate's own line, of a surface atom that the species has changed, in eV", "methods_and_checks": ["Plane-wave PAW DFT in VASP 6.6.1, as the difference of total energies with and without a core hole, corrected on a surface for the hole's periodic images. Each functional takes the same structure, which r²SCAN+rVV10 in our DFT code relaxed, mostly from a learned potential's proposal. Each element's binding energies are tied to one measured line, so the functionals' agreement on their size shows little, and it's their changes between members that test them. The runs have a frozen core, and on our test molecules r²SCAN's 2p shifts of Al, Si, P and S were on average 6 to 7% larger than all-electron PySCF's, by up to 0.6 eV, and some metals' were off by as large a share or more. A small shift whose initial- and final-state parts nearly cancel can be off by a larger one. A member with unlike atoms of an element gives the sort that its note names. Unless the quantity names an element, that atom can be of another element from one member to the next, as the one that binds comes first. Outside metals each face has its own zero, its vacuum level, so a change of binding energy between faces includes that of their potentials, and spectra wouldn't show it as it stands. Members can differ in their site and coverage, and their own records have the known errors."], "members": [{"member": "Ti(NEtMe)4", "note": "1s of surface O bonded to Si, and to Ti of the species; its sort is unchecked against measurements", "r²SCAN": -2.3, "HSE06": -2.28, "PBEsol": -2.24}, {"member": "Zr(NEtMe)4", "note": "1s of surface O bonded to Si, and to Zr of the species; its sort is unchecked against measurements", "r²SCAN": -1.35, "HSE06": -1.33, "PBEsol": -1.29}, {"member": "Hf(NEtMe)4", "note": "1s of surface O bonded to Si, and to Hf of the species; its sort is unchecked against measurements", "r²SCAN": -1.01, "HSE06": -0.99, "PBEsol": -0.95}], "agreement": {"margin": 0.1, "all methods": {"on_each_member's_sign": {"agree": 3, "disagree": 0}, "on_each_pair's_order": {"agree": 3, "disagree": 0}}, "HSE06 against r²SCAN": {"on_each_member's_sign": {"agree": 3, "disagree": 0}, "on_each_pair's_order": {"agree": 3, "disagree": 0}, "mean_difference": 0.02, "mean_absolute_difference_as_percent_of_the_mean_size": 1.3, "mean_absolute_difference_in_changes_between_members_as_percent_of_their_mean_size": 0.0}, "PBEsol against r²SCAN": {"on_each_member's_sign": {"agree": 3, "disagree": 0}, "on_each_pair's_order": {"agree": 3, "disagree": 0}, "mean_difference": 0.06, "mean_absolute_difference_as_percent_of_the_mean_size": 3.9, "mean_absolute_difference_in_changes_between_members_as_percent_of_their_mean_size": 0.0}}}]}